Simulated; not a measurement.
{"formula": "La2(SeO3)3", "space_group": "Pnma", "property": "point defect", "of": {"defect": "La vacancy"}, "method": {"name": "r²SCAN supercell at one k-point, searched from several starting structures in PBEsol, corrected for its size, and set against HSE06's band edges", "program": "VASP 6.6.1, with our DFT code for the band edges and the permittivity, and pydefect 0.10.1 for the correction"}, "notes": ["Charges from +1 to −3 were calculated, in a supercell of 112 atoms whose images lie 11.1 Å apart. There, at one mean-value k-point, away from Γ, VASP relaxed 72 defect structures with PBEsol, and then, with r²SCAN, the best at each charge that the defect held. A relaxation stops, often at its first step in the second functional, once it is predicted to gain under 4 meV more in the first or 8 meV in the second, and that gain is counted. One that runs out of steps may have up to 50 meV left. The size correction (after Kumagai and Oba) uses a static permittivity of 11.0 to 12.3 by axis.", "The remaining notes are on the crystal's structure and ground state.", "The gap in r²SCAN is typically 20 to 30% too narrow, by our tests."], "caution": "Some of these results are doubtful; see the notes after them.", "structure": {"cell": {"a": 8.476, "b": 14.327, "c": 7.1}, "sites": [["La", "8d", 0.1987, 0.0639, 0.1813], ["Se", "4c", 0.4572, 0.25, 0.408], ["Se", "8d", 0.0478, 0.1245, 0.68], ["O", "4c", 0.1565, 0.25, 0.0682], ["O", "8d", 0.0572, 0.6557, 0.7618], ["O", "8d", 0.0745, 0.0403, 0.8508], ["O", "8d", 0.1149, 0.575, 0.413], ["O", "8d", 0.2004, 0.0974, 0.534]], "relaxed_in": "r²SCAN", "starting_structure": "a measured one from the Crystallography Open Database"}, "values": {"host_band_gap_eV": 5.05, "stable_charges": [0, -1, -3], "further_charges_may_be_stable": true, "transition_levels": [{"charges": "0/-1", "above_valence_band_eV": null, "below_conduction_band_eV": null}, {"charges": "-1/-3", "above_valence_band_eV": 1.93, "below_conduction_band_eV": 3.12}], "formation_energy_with_fermi_level_at_valence_band_top_eV": {"0": null, "-1": 5.01, "-3": 8.88}, "formation_energy_with_fermi_level_in_mid_gap_eV": 1.3, "growth_for_these_energies": {"favours_the_defect": "most", "chemical_potentials_from_elements_at_0_K_eV": {"La": -9.36}, "in_equilibrium_with": ["O₂ gas at 1000 K and 1 bar", "elemental Se"]}, "opposite_growth": {"chemical_potentials_from_elements_at_0_K_eV": {"La": -6.95}, "in_equilibrium_with": ["solid La₂O₂(SeO₃) from our own calculations", "solid La₄O₄Se₃ from the Materials Project"], "adds_to_formation_energy_eV": 2.41}}, "ground_state": {"method": "r²SCAN", "program": "our DFT code", "energy_above_hull_meV_per_atom": 0, "magnetic_order": "none"}, "notes_on_the_results": {"notes": ["Aligned by the mean electrostatic potential, HSE06's valence-band top lies 0.59 eV below r²SCAN's, and its conduction-band bottom 0.42 eV above r²SCAN's, whose gap is 4.04 eV with the supercell's settings. Unless it is said below, a deep level stays put while those edges move, so its depth changes by that edge's shift.", "The level (0/−1) isn't settled: at a charge of 0, its hole might trap itself in so polar a crystal, and no distortion that would trap it was calculated. The level (−1/−3) takes more than one electron at once, but there the charge −2 lies 0.04 eV higher with its hole self-trapped (and its self-interaction taken out), so near that a negative U isn't shown. It isn't known whether the defect can turn positive.", "At a charge of −3, its 10 nearest O (at first 2.48 to 2.81 Å away) move by 0.1 to 0.6 Å outwards. At a charge of −1, one O atom nearby moves 1.6 Å, and then has 1 Se at 1.64 Å, while 2 other O atoms move 0.8 to 0.9 Å.", "The following capture's numbers are only for information, and aren't settled, since one of its two states is never stable. At a charge of −2 the defect can capture an electron from the conduction-band bottom, which frees 3.17 eV. The atoms then move, by 5.0 amu^½ Å in mass-weighted distance, and give 1.05 eV to phonons, so the emission peaks at 2.12 eV. Of that relaxation, 0.30 eV is the correction for the cell's size, mostly for the ions' polarisation beyond it. The motion and its forces are only those within the cell. By the forces that set off that motion, the phonons' mean energy is 62 meV, and so the Huang–Rhys factor is 17. That makes the band 0.60 eV wide at half its height in the cold, and 0.66 eV at 300 K. The two states' parabolas cross 1.1 eV up, which is the classical barrier to capture without light. Any error in HSE06's gap passes into these energies. This capture is at the level (−2/−3), 1.89 eV above the valence-band top and 3.17 eV below the conduction-band bottom. That isn't among the levels above, since the state at a charge of −2 misses being stable by 0.04 eV where it comes nearest. In that state the hole traps itself. 30% of its orbital is on one O, with 23% on one Se and 33% in all on two more O nearby. The first O's bond to Se, of 1.67 Å, shortens by 0.02 Å, and its bond to La, of 2.35 Å, lengthens by 0.17 Å. Farther out, two O at 2.92 to 3.06 Å move most, by 0.21 to 0.26 Å.", "At a charge of +1, 0 and −1 at least one starting structure didn't settle, or rearranged the whole cell, and is left out. At a charge of −1 or above, the vacancy's holes can bond the anions around it in many ways. So further starting structures brought those anions together, or moved one towards the empty site. The most promising new structures, if any, were also relaxed in r²SCAN, and count where it finds them clearly lower. A still lower one isn't ruled out. Much of the conduction-band bottom lies on La, whose 4f levels r²SCAN misplaces, so the defect's levels are less sure than usual.", "These further numbers aren't settled. States at a charge of +1 and 0 aren't counted, since this method can't put a further, loosely held hole on the same footing as the trapped first one. If they are counted, then by r²SCAN's own states, at +1, 0, −1, −2 and −3, without the trapped one, (+1/0) lies 0.80 eV above the valence-band top, and (0/−1) lies 1.15 eV above the valence-band top.", "These numbers aren't settled, and are only for information. With the Fermi level at the valence-band top, the formation energy came out at 4.80 eV or less at a charge of 0. A bound isn't a run's energy, but that of the next charge with a weakly bound carrier added.", "With the Fermi level at the valence-band top, the formation energy is 6.99 eV at a charge of −2. By these runs that charge is never stable.", "O₂ is taken as no richer than at 1000 K and 1 bar, and all else is at 0 K. With the Fermi level less than 2.09 eV below the conduction-band bottom its energy is below zero, so it would form until it had pushed the Fermi level back.", "The size correction reaches 2.0 eV, so the energy at a charge of −3 is less sure. Only the nearest neighbours are listed, so longer bonds may be left out. HSE06 often makes so wide a gap too narrow, by a few tenths of an eV or, in the widest, by over 2 eV, so levels may lie further from one edge or both than is given, and one just inside the true gap may be missed. The edges' error also passes into the formation energies of charged states, and of those with a shallow or localised carrier.", "The remaining notes are on the crystal's structure and ground state.", "Learned potentials relaxed some other structures of this formula and put them higher, and DFT didn't calculate them, so one may still be lower."], "on_the_method": {"known_error": "This sort of defect wasn't checked systematically, but donors' levels deeper than 0.1 eV were 0.4 eV from measured ones on average, and anion vacancies' 0.6 eV; formation energies were 0.5 eV off for Schottky and Frenkel pairs, nearly all in halides, and a like calculation of neutral oxygen vacancies was 0.8 eV off."}}, "run_times": {"this_property": ["Our DFT code, r²SCAN single point (56 atoms, 12 k-points): 23 s on 4 vCPUs (AMD EPYC).", "Our DFT code, HSE06 single point with band energies (56 atoms, 8 k-points, bands at 1 k-point): 6.2 min on 32 vCPUs (AMD EPYC).", "Our DFT code, r²SCAN single point with band energies (56 atoms, 24 k-points, bands at 4 k-points): 18 s on 16 vCPUs (AMD EPYC).", "Our DFT code, r²SCAN DFPT Γ-point phonons, permittivity and Born charges with their ground state (56 atoms, 12 k-points, further k-points of its own for the field's response): 3.9 min on 16 vCPUs (AMD EPYC).", "pydefect, finite-size charge corrections, 84 runs: 2 to 8 s each on 4 vCPUs, summing to 3.6 min.", "Its runs, timed or not, include those on the perfect crystal, and any on an element, but not those behind its hull of competing phases."]}}